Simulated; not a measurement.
{"formula": "Ti6CoSn2", "space_group": "P-62m", "property": "orbital make-up of the electronic states", "method": {"name": "r²SCAN, with Löwdin's projections of the states", "program": "our DFT code", "known_error": "In our tests on 61 crystals, our DFT code and VASP agreed within 0.05 eV on a centre and 1 point on a share nine times in ten, but another choice of orbitals often changes a share by 10 to 60% of itself, and typically moves a centre by 0.1 eV, or by 0.3 for an early metal's d and 0.7 for a metal's p."}, "notes": ["Our DFT code projects the states on free atoms' orbitals, made orthogonal by Löwdin's method, and our own script averages over energy, so counts and shares are approximate.", "A shell's centre is the mean energy of the middle 80% of its filled states, over all its element's atoms, and its marks are the means around their 10% and 90% points. Its count includes its share of the bonds, so a formally empty shell has one too.", "Energies are from the Fermi level, and states are counted down to −12 eV, or −17 for Ti 3d, Sn 5s and Sn 5p. A shell may have gaps between its marks, so its centre is a mean and needn't be a level. Weight in a distant band can pull a mark far out, and the centre too.", "Densities of states are of both spins, and are converged to about 5%, except beside narrow peaks and in dips. Those at the Fermi level are averaged over about 0.1 eV, so beside a steep edge they take in its tail.", "The rest of the states lies in shells that aren't named, such as most elements' outer s, or in no orbital, as between the atoms. Most metals' empty p shells aren't projected on, so their neighbours' counts and shares take in part of that weight.", "These states are calculated without spin–orbit coupling, which would split Sn 5p.", "The remaining notes are on the crystal's structure and ground state.", "r²SCAN puts the magnetic metals Cr, Fe and Co too low in energy beside many of their compounds, so one that has been made can seem unstable, most of all where that element is among its competing phases.", "r²SCAN can give a metal moments that are too large, or that the real one lacks, and can choose the wrong order."], "structure": {"cell": {"a": 7.526, "c": 3.211}, "sites": [["Ti", "3f", 0.3809, 0, 0], ["Ti", "3g", 0.7609, 0, 0.5], ["Co", "1a", 0, 0, 0], ["Sn", "2d", "1/3", "2/3", 0.5]], "relaxed_in": "r²SCAN", "starting_structure": "a calculated one from the Open Quantum Materials Database"}, "values": {"filled_shells": {"Ti 3d": {"electrons_per_atom": 2.9, "centre_eV": -1.44, "lower_mark_eV": -3.5, "upper_mark_eV": -0.3}, "Co 3d": {"electrons_per_atom": 7.9, "centre_eV": -2.34, "lower_mark_eV": -3.0, "upper_mark_eV": -1.1}, "Sn 5s": {"electrons_per_atom": 1.4, "centre_eV": -8.06, "lower_mark_eV": -9.6, "upper_mark_eV": -4.3}, "Sn 5p": {"electrons_per_atom": 3.2, "centre_eV": -3.04, "lower_mark_eV": -5.5, "upper_mark_eV": -1.3}}, "states_at_the_fermi_level_per_eV_per_atom": 0.51, "mean_states_per_eV_per_atom_in_ranges_from_the_fermi_level": {"−1.5 to 0 eV": 1.02, "−0.3 to 0 eV": 0.66, "0 to 0.3 eV": 0.61, "0 to 1.5 eV": 1.06}, "shares_at_the_fermi_level_percent": {"Ti 3d": 77, "Co 3d": 10, "Sn 5p": 5, "the rest": 8}, "states_at_the_fermi_level_per_eV_per_atom_of_its_element": {"Ti 3d": 0.58, "Co 3d": 0.43, "Sn 5s": 0.007, "Sn 5p": 0.12}}, "ground_state": {"method": "r²SCAN", "program": "our DFT code", "energy_above_hull_meV_per_atom": 36, "magnetic_order": "antiferromagnetic"}, "notes_on_the_results": {"notes": ["Within 1.5 eV of the Fermi level the density of states, per eV and atom and averaged over about 0.1 eV, is highest (1.51) at the upper end of that range. Within 1.5 eV of the Fermi level it is lowest (0.51) at the Fermi level."]}, "run_times": {"this_property": ["Our DFT code, r²SCAN single point with density of states (18 atoms, 6×6×6 k-mesh, 12×12×12 k-mesh for the density of states, spin-polarised): 3.7 min on 16 vCPUs (AMD EPYC)."]}}